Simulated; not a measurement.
{"step": "CH3OH* → CH2OH* + H*", "face": "Ru(10-15)", "about": "Part of a network of reactions for the thermal atomic layer deposition of Ru on itself. The slab was cut from the crystal at rev-vdW-DF2's lattice (a = 2.711, c = 4.276 Å), and is 7.2 Å thick, with its lowest 50% of atoms held. It has narrow (0001) terraces, between steps of both close-packed sorts. In rev-vdW-DF2's tests of this slab with Cl, CO and an adatom, a finer k-mesh than the energies' moved an energy of adsorption by up to 0.01 eV (0.6%), a wider cell (where the site was the same) by 0.01 eV (0.6%), and more held layers by 0.13 eV (7.0%), where the percentages are of those energies' mean size.", "method": "Plane-wave PAW DFT in our DFT code. rev-vdW-DF2 made the structures and vibrations, from starts that learned potentials proposed, and r²SCAN+rVV10, optB88-vdW and RPBE are single points on those structures. optB88-vdW is close kin to rev-vdW-DF2, so their agreement shows little, and RPBE has no dispersion, so it binds large fragments too weakly. A star marks what is adsorbed. Each fragment is alone in its cell on a clean face, where a film that grows is crowded and rough. Energies are electronic, with no zero-point energy unless they say so. The slab is Ru80, with its lowest 40 atoms held, in a cell of 1.35 nm² by 22.5 Å, with a dipole correction. Its k-mesh is 2×2 shifted for structures and 3×3 for energies, which are extrapolated from a Gaussian smearing of 0.2 eV. Each energy had a search for lower electronic states. rev-vdW-DF2's also tested for a magnet, and the other methods have spin only where it found one. Wavenumbers are with the slab held still, so by the reduced mass the stretch of a bond to one of its atoms is too low, by up to about half where that atom is much the lighter. Reactants and products are each at their lowest found, and apart, from runs that aren't among those timed here. Free molecules and solids were relaxed in rev-vdW-DF2 too, in cells and meshes of their own, and each method has one cutoff for them and the slab. Atoms count as bonded within 1.22 times the sum of their covalent radii plus 0.1 Å, and hollows of different stacking aren't told apart.", "search": "The learned potential PET-MAD began 18 scans and 40 guesses with the bonds half made, and refined the lowest, which it also tried at 24 other places. Another learned potential climbed from 32 copies of the lowest tops. DFT tried 2 of the lowest paths, and a lower one may exist. Moves between sites and conformers are taken to be faster than the step. One calculator jumped between all these structures, which is the likely cause of any warning on its trajectory's energy.", "known_errors": ["Against 15 barriers of small molecules on Ru, Rh, Ir and NiAl, derived from measurements (three are those of functionals that match molecular beams, one of them RPBE), the mean absolute error was 0.41 eV (46% of the mean size) in rev-vdW-DF2, 0.50 (55%) in r²SCAN+rVV10, 0.35 (39%) in optB88-vdW and 0.16 (18%) in RPBE. On average rev-vdW-DF2 put the 7 from the gas 0.56 eV (77%) too low, the 5 splittings on the surface 0.29 eV (31%) too low and the 3 recombinations 0.28 eV (22%) too high. In rev-vdW-DF2, 29 differences between them of over 0.2 eV (0.87 on average) were 58% off, and 86% had the right sign. So rev-vdW-DF2 missed our pass mark (0.2 eV and 25%, with differences under 50% off and 85% right in sign). RPBE met it. Trends between faces are barely tested. No measured case had a halogen, a precursor or a large ligand, or was on Mo or a silicide.", "A random 162 steps were searched again on PET-MAD alone, about three times as hard and from another seed. In rev-vdW-DF2 its top was over 0.1 eV lower (about 14% of a typical barrier) in 24, and that much higher in 11. Only 10 of the lower ones were converged saddles that lead to the products, and those were at most 0.5 eV lower.", "As a test of the program alone, VASP made r²SCAN+rVV10 single points on the same structures for 1099 steps of smaller fragments without spin. Its barriers differed from our DFT code's by a mean 0.004 eV (0.6% of their mean size), and by at most 0.03."], "outcome": "The top is a saddle that was converged on DFT's forces, with a negative curvature along its mode. DFT relaxations from its two sides gave the structures before and after it. Those could stop at 0.05 eV/Å, so either may be a shelf and no true minimum.", "top_above_the_reactants_eV": {"rev-vdW-DF2": 0.41, "r²SCAN+rVV10": 0.39, "optB88-vdW": 0.52, "RPBE": 0.63, "range": "0.24 eV, 49% of their mean size (0.13 eV without RPBE)"}, "top_above_the_free_molecule_eV": {"rev-vdW-DF2": -0.61, "r²SCAN+rVV10": -0.81, "optB88-vdW": -0.52, "RPBE": 0.23, "range": "1.04 eV, 192% of their mean size (0.29 eV without RPBE)", "signs": "differ, but only by RPBE's"}, "reaction_energy_eV": {"rev-vdW-DF2": -0.44, "r²SCAN+rVV10": -0.52, "optB88-vdW": -0.37, "RPBE": -0.26, "range": "0.26 eV, 65% of their mean size (0.15 eV without RPBE)", "signs": "agree"}, "rates": {"about": "By transition-state theory, at kT/h over the highest in free energy of the top and the two sides, with no tunnelling, diffusion or count of equivalent paths. Where two fragments meet, a constant is per site, and is to be multiplied by both coverages. The adsorbate's atoms vibrate harmonically on a rigid slab, with imaginary modes and those under 50 cm⁻¹ raised to that, which understates the entropy of what is loosely bound.", "°C": [200, 300, 400], "forward": {"rev-vdW-DF2_zero_point_change_to_the_top_eV": -0.17, "rev-vdW-DF2_prefactor_over_the_top_at_300_°C_per_s": "4.2e+11", "log10_rate_constant_per_s": {"rev-vdW-DF2": [9.0, 9.5, 9.8], "r²SCAN+rVV10": [9.3, 9.7, 10.0], "optB88-vdW": [7.8, 8.5, 9.0], "RPBE": [6.7, 7.5, 8.2], "range": [2.6, 2.2, 1.8], "range_without_RPBE": [1.5, 1.2, 1.0]}}, "backward": {"rev-vdW-DF2_zero_point_change_to_the_top_eV": -0.01, "rev-vdW-DF2_prefactor_over_the_top_at_300_°C_per_s": "4.3e+12", "log10_rate_constant_per_s": {"rev-vdW-DF2": [3.7, 5.3, 6.4], "r²SCAN+rVV10": [3.1, 4.8, 5.9], "optB88-vdW": [3.2, 4.9, 6.1], "RPBE": [3.3, 4.9, 6.1], "range": [0.6, 0.5, 0.5], "range_without_RPBE": [0.6, 0.5, 0.5]}}, "from_the_gas": {"about": "Of an ideal gas that is trapped at every collision, and then either leaves or takes this step, on 15 sites a nm².", "collisions_per_site_and_s_at_10_Pa": [14000.0, 13000.0, 12000.0], "log10_chance_per_collision": {"rev-vdW-DF2": [0.0, 0.0, 0.0], "r²SCAN+rVV10": [0.0, 0.0, 0.0], "optB88-vdW": [0.0, 0.0, -0.2], "RPBE": [-5.7, -5.4, -5.2], "range": [5.7, 5.4, 5.2], "range_without_RPBE": [0.0, 0.0, 0.2]}}}, "in_rev-vdW-DF2": {"apart": {"CH3OH*": "O to 1 Ru", "CH2OH*": "C to 1 Ru; O to 1 Ru", "H*": "H to 2 Ru"}, "along_the_path": {"before": {"eV_against_the_top_on_the_structures_mesh": -0.41, "parting_C1–H2_Å": 1.1, "bonded": "O to 1 Ru"}, "top": {"eV_against_the_top_on_the_structures_mesh": 0.0, "parting_C1–H2_Å": 1.45, "bonded": "C to 1 Ru; H to 1 Ru; O to 1 Ru"}, "after": {"eV_against_the_top_on_the_structures_mesh": -0.5, "parting_C1–H2_Å": 2.48, "bonded": "C to 1 Ru; H to 2 Ru; O to 1 Ru"}}, "at_the_top": {"bonds_to_the_slab_Å": {"C1–Ru(s)": [2.24], "H2–Ru(s)": [1.76], "O5–Ru(s)": [2.25]}, "own_bonds_Å": {"C1–H3": 1.1, "C1–H4": 1.1, "C1–O5": 1.43, "O5–H6": 1.0}, "bader_charge_e": -0.1, "bader_charges_e": {"C1": 0.28, "H2": -0.02, "H3": 0.07, "H4": 0.07, "O5": -1.05, "H6": 0.55}, "work_function_eV": {"clean": 4.87, "with_it": 4.57}, "d_band_centre_of_the_bonded_atoms_when_clean_eV": -1.32, "largest_move_of_a_slab_atom_Å": 0.08, "wavenumbers_cm-1": "852i 114 145 223 285 384 576 695 778 922 1058 1154 1296 1368 1541 2913 3001 3244", "structure_Å": "C1 0.00 0.00 1.68; H2 -0.53 0.47 0.41; H3 0.87 0.34 2.27; H4 -0.93 0.34 2.17; O5 0.05 -1.43 1.62; H6 -0.81 -1.76 1.24; Ru(s) 1.14 0.76 -0.09; Ru(s) 1.40 -1.92 -0.11"}}, "notes": ["No barrier was sought between the gas and its adsorbed state."], "run_times": ["a search for a fragment's poses with the learned potential PET-MAD (86 atoms): 232 s on 16 vCPUs (AMD EPYC).", "a search for a step's saddles with the learned potential PET-MAD (86 atoms): 719 s on 16 vCPUs (Intel Xeon).", "rev-vdW-DF2 search for a saddle and its ends in our DFT code, with the learned potential PET-MAD choosing the steps (86 atoms): 877 s on 16 vCPUs (AMD EPYC).", "rev-vdW-DF2 relaxation of a slab in our DFT code (80 atoms): 45 s on 16 vCPUs (AMD EPYC).", "rev-vdW-DF2 single point on a slab in our DFT code, with a search for lower electronic states, 3 runs (80 to 86 atoms): 29 to 407 s each on 16 vCPUs (AMD EPYC).", "r²SCAN+rVV10 single point on a slab in our DFT code, with a search for lower electronic states, 2 runs (80 to 86 atoms): 156 to 608 s each on 16 vCPUs (AMD EPYC, Intel Xeon).", "optB88-vdW single point on a slab in our DFT code, with a search for lower electronic states, 2 runs (80 to 86 atoms): 54 to 67 s each on 16 vCPUs (AMD EPYC).", "RPBE single point on a slab in our DFT code, with a search for lower electronic states, 2 runs (80 to 86 atoms): 37 to 78 s each on 16 vCPUs (AMD EPYC).", "searches for saddles and their ends with a learned potential, and not DFT (86 atoms): 26 s on one shared H100.", "rev-vdW-DF2 force constants of an adsorbate by finite differences in our DFT code (86 atoms): 3,478 s on 16 vCPUs (Intel Xeon)."]}